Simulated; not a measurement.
{"formula": "NbP2NCl12", "space_group": "C2/c", "property": "electric field gradients and quadrupole couplings", "method": {"name": "r²SCAN+rVV10", "program": "dft", "known_error": "In our tests on 74 crystals, 83 quadrupole couplings of various elements lay typically 10% from the measured ones, and within 25% four times in five, though small ones can be far off."}, "notes": ["The gradients are for atoms at rest. Vzz is the tensor's principal value of largest size. A coupling is the size of eQVzz/h, for the isotope's tabulated quadrupole moment Q (Stone, IAEA, INDC(NDS)-0833, 2021). A site's number counts its element's sites in the structure's order.", "The remaining notes are on the crystal's structure and ground state.", "In a crystal of molecules, the gap in r²SCAN+rVV10 was typically 35 to 45% narrower than by G₀W₀ in our tests."], "caution": "Some of these results are doubtful; see the notes after them.", "values": {"sites": {"Nb": {"Vzz_1e21_V_per_m2": 1.4, "asymmetry": 0.85, "isotope": "93Nb", "quadrupole_coupling_size_MHz": 10.9, "highest_NQR_line_MHz": 1.7}, "P": {"Vzz_1e21_V_per_m2": -4.69, "asymmetry": 0.11}, "N": {"Vzz_1e21_V_per_m2": 6.69, "asymmetry": 0.17, "isotope": "14N", "quadrupole_coupling_size_MHz": 3.31, "highest_NQR_line_MHz": 2.62}, "Cl1": {"Vzz_1e21_V_per_m2": 7.82, "asymmetry": 0.1, "Vzz_axis": "towards a neighbouring Nb", "isotope": "35Cl", "quadrupole_coupling_size_MHz": 15.4, "highest_NQR_line_MHz": 7.73}, "Cl2": {"Vzz_1e21_V_per_m2": 7.51, "asymmetry": 0.05, "Vzz_axis": "towards a neighbouring Nb", "isotope": "35Cl", "quadrupole_coupling_size_MHz": 14.8, "highest_NQR_line_MHz": 7.42}, "Cl3": {"Vzz_1e21_V_per_m2": 30.5, "asymmetry": 0.03, "Vzz_axis": "towards a neighbouring P", "isotope": "35Cl", "quadrupole_coupling_size_MHz": 60.3, "highest_NQR_line_MHz": 30.2}, "Cl4": {"Vzz_1e21_V_per_m2": 8.36, "asymmetry": 0.1, "Vzz_axis": "towards a neighbouring Nb", "isotope": "35Cl", "quadrupole_coupling_size_MHz": 16.5, "highest_NQR_line_MHz": 8.27}, "Cl5": {"Vzz_1e21_V_per_m2": 30.9, "asymmetry": 0.04, "Vzz_axis": "towards a neighbouring P", "isotope": "35Cl", "quadrupole_coupling_size_MHz": 60.9, "highest_NQR_line_MHz": 30.5}, "Cl6": {"Vzz_1e21_V_per_m2": 31.4, "asymmetry": 0.06, "Vzz_axis": "towards a neighbouring P", "isotope": "35Cl", "quadrupole_coupling_size_MHz": 62.1, "highest_NQR_line_MHz": 31.1}}}, "structure": {"cell": {"a": 13.358, "b": 8.495, "c": 14.874, "beta": 104.5}, "sites": [["Nb", "4a", 0, 0, 0], ["P", "8f", 0.1135, 0.4219, 0.2712], ["N", "4e", 0, 0.363, 0.25], ["Cl", "8f", 0.0408, 0.2715, 0.5067], ["Cl", "8f", 0.0734, 0.0184, 0.1615], ["Cl", "8f", 0.1322, 0.3647, 0.826], ["Cl", "8f", 0.1631, 0.0612, 0.9723], ["Cl", "8f", 0.1679, 0.428, 0.1598], ["Cl", "8f", 0.2047, 0.2791, 0.358]], "relaxed_in": "r²SCAN+rVV10", "starting_structure": "a measured one from the Crystallography Open Database"}, "ground_state": {"method": "r²SCAN+rVV10", "program": "dft", "energy_above_hull_meV_per_atom": 0, "magnetic_order": "none"}, "notes_on_the_results": {"notes": ["By Löwdin's projections, Cl3's p orbital along the axis of Vzz holds 1.37 electrons, and the two across it 1.90 each on average; Cl5's p orbital along the axis of Vzz holds 1.37 electrons, and the two across it 1.90 each on average; Cl6's p orbital along the axis of Vzz holds 1.36 electrons, and the two across it 1.90 each on average. These counts move charge from anions to cations, so they compare only between sites with like neighbours, and to about 0.03 electron. In our tests such counts followed large changes of a gradient, but not always those of about 10%.", "Where the asymmetry is near 1, Vzz's sign and axis say little."]}, "run_times": {"this_property": ["r²SCAN+rVV10 single point with electric field gradients (32 atoms, 64 k-points): 38 s on 16 vCPUs (Intel Xeon).", "r²SCAN+rVV10 single point (32 atoms, 64 k-points): 29 s on 16 vCPUs (AMD EPYC).", "Together these used 18 vCPU-minutes."]}}